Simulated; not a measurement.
{"material": "amorphous SiO₂/largely crystalline HfO₂ with an oxide layer of 75% Mo and 25% Ti", "family": "dipole layers between amorphous silica and largely crystalline hafnia", "design": {"dopant": "Mo", "codopant": "Ti", "share": 25}, "added_cations_1e14_per_cm2": {"Mo": 5.44, "Ti": 1.81}, "method": "Learned potentials made this structure. NEP89 quenched the two films, and PET-MAD relaxed them, and then, with every mass set to 25 u, melted the middle of the stack at 5000 K, held it at 3200 K for 4.5 ps, cooled it to 1400 K in 9 ps and then to 100 K, and relaxed it. r²SCAN at 500 eV (PAW, Γ point, dipole correction) then relaxed it for up to 12 steps, towards 0.12 eV/Å. Atoms tagged 0 stayed where the potentials put them, and those tagged 2 moved as one body. The undoped stacks' and crystalline oxides' values were calculated beforehand in the DFT code, with the same PAW files. A threshold shift is the vacuum step of a blank, which is the same stack with a layer of HfO₂, less this stack's.", "check_against_measurements": "This method missed its check: for six elements, differences between mean shifts were 0.32 V off, where 0.25 was allowed and predicting no change gives 0.44. That supports a large change's direction, and not its size. The other quantities are unchecked. No measured shift was compared for Mo. Measured with Ti alone, in other stacks: about +0.25 V for 1 nm of its oxide (Maeng et al., Applied Physics Letters 96, 082905, 2010).", "limits": "There is no silicon channel, gate metal or fixed charge, and the layer was put at the interface by hand. The potentials have no explicit long-range electrostatics. PET-MAD's energies favour large dipoles more than r²SCAN's do, so it probably exaggerates differences between layers. The slab's free faces can set its gap. The melt's height is fixed by an assumed volume for each oxide, which the added thickness mostly repeats.", "note": "This is one small glass. Its step scatters from glass to glass by 0.6 to 1.2 V, depending on the layer, so only the mean of many is a prediction. A state's shares are as the DFT code divides it among the atoms, and another division would give other shares.", "zero_of_the_shifts": "The blank only adds HfO₂ to HfO₂, which should shift nothing, yet its vacuum step lies 0.26 ± 0.05 V from that of the stack with no layer, for an unknown cause. So the zero of these shifts is unsure by about that much, and those from the blank were mostly more negative than the measured ones.", "threshold_shift_of_all_cells_V": {"mean": -0.298, "standard_error": 0.073, "cells": 119, "mean_from_the_stack_with_no_layer": -0.015}, "r2SCAN": {"vacuum_step_hafnia_less_silica_eV": -1.146, "slab_gap_eV": 2.019, "highest_filled_state_shares": {"Si": 0.0, "O": 0.95, "Hf": 0.05, "Mo": 0.0, "Ti": 0.0}, "lowest_empty_state_shares": {"Si": 0.0, "O": 0.37, "Hf": 0.02, "Mo": 0.61, "Ti": 0.01}, "threshold_shift_V": -0.382, "largest_force_left_eV_per_angstrom": 0.08, "dopants": {"Mo": {"effective_coordination_number": 4.0, "oxygen_bond_angstrom": 1.789, "share_of_its_oxygens_on_Si": 0.09, "share_of_its_oxygens_on_Hf": 0.27}, "Ti": {"effective_coordination_number": 4.23, "oxygen_bond_angstrom": 1.839, "share_of_its_oxygens_on_Si": 0.5, "share_of_its_oxygens_on_Hf": 0.0}}, "Si_O_Si_bridges": 45, "oxygens_on_one_Si": 6, "O_O_bonds": 0}, "structure_from_the_learned_potentials": {"cell_angstrom": [10.5, 10.5, 30.0], "elements": "Si O O O O O O O O O Si O Si O O Si Si Si O O O O Si O O O O O Si O O Si O O O Si Si O O O O O O O O Si O Si O O Si Si Si O Si Si Si Si O O Si O O Si O O O Si O O Si O O O Hf Hf Hf O O Hf Hf O O O O Hf O O O Hf O O Hf O O O Hf O O Hf Hf Hf O Hf O O O O Hf O Hf O O O Hf Hf O O O O Hf O Hf O Hf O O O O Hf O O O O O O O Hf O O O O Hf Hf O O O O Mo O O Mo O Ti O O O O O Mo Mo Mo O O O O O O Ti O Mo O O O", "tags": "101111111000101100001001001001001111110001001000101111111000110011000111211211111111222211121212121221211221222221112122212122121222112111211222111111111111111111111111111111", "positions_angstrom": [[6.536, 4.341, 11.429], [1.604, 3.578, 8.443], [8.89, 1.485, 9.704], [0.076, 3.553, 10.837], [7.546, 5.553, 11.774], [8.105, 9.564, 9.479], [7.355, 0.348, 11.607], [5.75, 4.659, 10.057], [5.624, 9.256, 10.362], [5.848, 6.997, 8.806], [1.526, 3.075, 6.91], [8.261, 9.441, 5.178], [8.223, 1.654, 11.192], [1.726, 1.472, 6.844], [9.869, 6.861, 11.658], [0.435, 8.083, 11.593], [8.939, 3.014, 5.825], [4.393, 4.19, 6.852], [9.164, 0.213, 7.302], [5.529, 4.785, 5.793], [4.163, 0.889, 10.214], [5.599, 0.946, 6.007], [9.341, 0.075, 5.684], [10.465, 9.208, 12.658], [7.541, 5.536, 7.363], [2.897, 3.779, 6.246], [5.528, 4.168, 12.657], [0.413, 10.182, 5.422], [8.28, 0.438, 8.622], [1.893, 7.462, 11.938], [4.138, 5.215, 8.084], [7.196, 8.347, 5.811], [1.737, 5.414, 10.28], [7.594, 8.169, 11.642], [1.561, 0.623, 9.8], [10.298, 3.149, 12.394], [1.592, 9.561, 9.29], [4.485, 5.332, 14.723], [1.435, 9.415, 7.662], [3.192, 10.084, 5.774], [8.231, 4.339, 5.121], [9.368, 1.821, 12.325], [5.116, 2.912, 7.548], [6.744, 0.899, 8.337], [8.376, 6.698, 9.549], [7.1, 5.345, 5.803], [7.702, 2.66, 6.848], [7.386, 6.855, 8.307], [3.05, 9.023, 9.769], [7.171, 6.848, 5.123], [1.459, 3.855, 10.024], [4.888, 5.837, 9.37], [2.707, 1.31, 10.759], [7.324, 2.973, 11.193], [4.397, 9.913, 9.588], [8.338, 6.803, 11.166], [7.157, 9.462, 10.794], [1.708, 10.411, 6.406], [7.702, 8.119, 7.34], [9.097, 1.572, 5.033], [4.14, 4.369, 13.434], [3.088, 5.206, 12.549], [4.488, 10.1, 8.003], [6.295, 1.896, 7.145], [0.477, 8.709, 10.084], [1.107, 2.9, 13.262], [5.653, 8.899, 5.828], [4.717, 10.113, 6.394], [10.487, 3.394, 6.336], [2.598, 2.914, 10.698], [2.68, 6.185, 11.346], [3.997, 6.556, 10.495], [4.747, 5.958, 24.967], [1.346, 7.866, 19.267], [5.13, 6.115, 19.597], [6.186, 9.462, 23.44], [0.092, 2.428, 19.682], [6.85, 3.676, 18.968], [0.427, 6.62, 17.392], [7.847, 0.772, 20.835], [2.621, 7.766, 20.849], [6.095, 0.752, 14.785], [6.462, 2.513, 21.268], [6.474, 5.828, 21.183], [2.306, 5.96, 24.916], [0.936, 2.461, 23.435], [9.998, 9.46, 24.967], [5.071, 0.711, 23.149], [1.192, 6.087, 21.23], [5.132, 2.334, 19.432], [9.012, 5.809, 20.89], [10.32, 7.711, 23.152], [5.28, 9.417, 19.649], [5.072, 7.71, 23.153], [2.773, 4.491, 16.929], [10.322, 4.211, 23.151], [10.375, 9.548, 19.689], [2.306, 2.461, 24.908], [9.072, 2.57, 21.049], [8.852, 4.209, 24.544], [6.189, 2.46, 23.445], [7.828, 4.149, 20.809], [9.998, 5.96, 24.966], [7.912, 7.675, 20.834], [3.814, 9.464, 21.141], [5.072, 4.209, 23.152], [2.347, 0.708, 22.953], [9.34, 7.735, 19.406], [0.937, 5.961, 23.441], [2.306, 9.464, 24.913], [3.6, 4.208, 24.541], [7.557, 2.463, 24.923], [7.6, 4.206, 22.96], [6.535, 7.73, 19.385], [2.7, 4.202, 20.836], [0.066, 6.059, 19.507], [7.599, 0.716, 22.96], [3.727, 2.349, 20.939], [7.598, 7.71, 22.959], [4.747, 9.46, 24.964], [3.6, 0.709, 24.538], [1.195, 0.7, 19.507], [6.186, 5.959, 23.442], [3.236, 0.795, 15.378], [3.601, 7.709, 24.542], [7.556, 9.464, 24.913], [6.463, 9.446, 21.308], [2.35, 4.212, 22.954], [1.212, 9.423, 21.326], [8.851, 7.71, 24.543], [10.0, 2.459, 24.964], [10.32, 0.71, 23.149], [2.502, 9.631, 17.349], [1.246, 2.468, 21.334], [4.747, 2.458, 24.967], [4.272, 4.23, 19.462], [3.893, 0.493, 19.144], [2.631, 0.627, 20.884], [7.557, 5.961, 24.915], [4.613, 2.047, 17.426], [1.229, 4.214, 19.439], [2.349, 7.71, 22.958], [0.936, 9.46, 23.439], [8.852, 0.71, 24.543], [9.262, 4.162, 18.868], [9.245, 0.816, 19.3], [9.142, 6.567, 14.91], [5.112, 5.896, 17.534], [1.168, 8.236, 17.023], [1.158, 5.505, 14.776], [0.778, 8.476, 15.286], [7.123, 0.334, 16.036], [9.493, 4.299, 13.245], [2.308, 1.643, 13.846], [1.805, 1.953, 17.408], [10.409, 9.352, 17.587], [0.743, 0.669, 14.567], [7.166, 4.782, 16.498], [3.706, 6.017, 21.088], [3.14, 0.937, 17.143], [10.013, 5.121, 14.842], [3.775, 5.718, 16.381], [8.934, 9.515, 21.116], [6.434, 0.685, 19.416], [8.58, 10.064, 15.241], [6.247, 9.793, 17.108], [4.026, 7.777, 19.3], [2.892, 7.247, 16.49], [10.272, 9.779, 14.369], [2.573, 0.781, 12.29], [8.058, 3.696, 17.389], [3.595, 2.96, 13.938], [7.703, 1.976, 16.87], [9.604, 3.941, 16.288]]}, "structure_after_r2SCAN": {"cell_angstrom": [10.5, 10.5, 30.0], "elements": "Si O O O O O O O O O Si O Si O O Si Si Si O O O O Si O O O O O Si O O Si O O O Si Si O O O O O O O O Si O Si O O Si Si Si O Si Si Si Si O O Si O O Si O O O Si O O Si O O O Hf Hf Hf O O Hf Hf O O O O Hf O O O Hf O O Hf O O O Hf O O Hf Hf Hf O Hf O O O O Hf O Hf O O O Hf Hf O O O O Hf O Hf O Hf O O O O Hf O O O O O O O Hf O O O O Hf Hf O O O O Mo O O Mo O Ti O O O O O Mo Mo Mo O O O O O O Ti O Mo O O O", "tags": "101111111000101100001001001001001111110001001000101111111000110011000111211211111111222211121212121221211221222221112122212122121222112111211222111111111111111111111111111111", "positions_angstrom": [[6.59, 4.322, 11.405], [1.604, 3.578, 8.443], [8.912, 1.473, 9.703], [0.135, 3.539, 10.868], [7.615, 5.52, 11.746], [8.127, 9.558, 9.469], [7.414, 0.321, 11.617], [5.826, 4.632, 10.013], [5.668, 9.232, 10.362], [5.848, 6.997, 8.806], [1.526, 3.075, 6.91], [8.261, 9.441, 5.178], [8.275, 1.633, 11.204], [1.726, 1.472, 6.844], [9.923, 6.834, 11.646], [0.498, 8.049, 11.599], [8.939, 3.014, 5.825], [4.393, 4.19, 6.852], [9.164, 0.213, 7.302], [5.529, 4.785, 5.793], [4.214, 0.852, 10.225], [5.599, 0.946, 6.007], [9.341, 0.075, 5.684], [10.556, 9.163, 12.686], [7.541, 5.536, 7.363], [2.897, 3.779, 6.246], [5.569, 4.184, 12.625], [0.413, 10.182, 5.422], [8.28, 0.438, 8.622], [1.954, 7.431, 11.945], [4.138, 5.215, 8.084], [7.196, 8.347, 5.811], [1.806, 5.38, 10.301], [7.651, 8.147, 11.634], [1.614, 0.585, 9.832], [10.368, 3.122, 12.423], [1.633, 9.534, 9.289], [4.595, 5.33, 14.747], [1.435, 9.415, 7.662], [3.192, 10.084, 5.774], [8.231, 4.339, 5.121], [9.428, 1.802, 12.331], [5.116, 2.912, 7.548], [6.744, 0.899, 8.337], [8.4, 6.7, 9.531], [7.1, 5.345, 5.803], [7.702, 2.66, 6.848], [7.386, 6.855, 8.307], [3.093, 8.982, 9.755], [7.171, 6.848, 5.123], [1.504, 3.829, 10.031], [4.922, 5.806, 9.367], [2.766, 1.28, 10.776], [7.363, 2.941, 11.213], [4.438, 9.881, 9.587], [8.392, 6.785, 11.15], [7.201, 9.443, 10.795], [1.708, 10.411, 6.406], [7.702, 8.119, 7.34], [9.097, 1.572, 5.033], [4.215, 4.376, 13.461], [3.122, 5.185, 12.6], [4.488, 10.1, 8.003], [6.295, 1.896, 7.145], [0.527, 8.676, 10.092], [1.18, 2.865, 13.286], [5.653, 8.899, 5.828], [4.717, 10.113, 6.394], [10.487, 3.394, 6.336], [2.649, 2.884, 10.686], [2.739, 6.144, 11.375], [4.068, 6.496, 10.538], [4.94, 5.972, 25.023], [1.523, 7.877, 19.311], [5.296, 6.134, 19.659], [6.379, 9.475, 23.497], [0.26, 2.441, 19.733], [7.021, 3.699, 19.014], [0.585, 6.616, 17.449], [8.013, 0.783, 20.884], [2.79, 7.78, 20.904], [6.266, 0.77, 14.795], [6.631, 2.528, 21.316], [6.651, 5.843, 21.238], [2.498, 5.974, 24.972], [1.128, 2.474, 23.491], [10.191, 9.473, 25.023], [5.264, 0.724, 23.205], [1.37, 6.103, 21.276], [5.289, 2.349, 19.475], [9.186, 5.807, 20.921], [10.513, 7.724, 23.209], [5.435, 9.438, 19.72], [5.265, 7.722, 23.21], [2.923, 4.526, 16.984], [10.514, 4.224, 23.207], [10.54, 9.559, 19.74], [2.498, 2.474, 24.965], [9.243, 2.586, 21.099], [9.044, 4.222, 24.6], [6.382, 2.473, 23.502], [7.996, 4.158, 20.873], [10.191, 5.973, 25.023], [8.082, 7.684, 20.885], [3.986, 9.485, 21.21], [5.264, 4.222, 23.209], [2.54, 0.721, 23.01], [9.516, 7.743, 19.471], [1.13, 5.974, 23.497], [2.498, 9.477, 24.97], [3.792, 4.221, 24.597], [7.749, 2.476, 24.979], [7.792, 4.219, 23.016], [6.701, 7.752, 19.445], [2.874, 4.218, 20.894], [0.242, 6.066, 19.548], [7.792, 0.729, 23.016], [3.899, 2.358, 20.988], [7.791, 7.723, 23.015], [4.939, 9.472, 25.021], [3.792, 0.722, 24.595], [1.362, 0.718, 19.554], [6.378, 5.972, 23.499], [3.369, 0.789, 15.403], [3.793, 7.722, 24.598], [7.749, 9.477, 24.97], [6.64, 9.466, 21.364], [2.542, 4.225, 23.011], [1.384, 9.435, 21.373], [9.044, 7.723, 24.599], [10.192, 2.472, 25.02], [10.513, 0.723, 23.205], [2.662, 9.641, 17.412], [1.422, 2.48, 21.384], [4.94, 2.471, 25.024], [4.438, 4.249, 19.527], [4.044, 0.505, 19.19], [2.794, 0.643, 20.934], [7.749, 5.974, 24.972], [4.719, 2.074, 17.482], [1.408, 4.221, 19.497], [2.542, 7.723, 23.015], [1.129, 9.474, 23.495], [9.045, 0.723, 24.6], [9.442, 4.155, 18.896], [9.405, 0.824, 19.357], [9.282, 6.565, 14.944], [5.266, 5.918, 17.588], [1.326, 8.236, 17.082], [1.284, 5.499, 14.781], [0.933, 8.46, 15.339], [7.289, 0.352, 16.051], [9.574, 4.271, 13.288], [2.414, 1.632, 13.878], [1.915, 1.936, 17.411], [10.564, 9.345, 17.642], [0.866, 0.634, 14.594], [7.346, 4.856, 16.606], [3.884, 6.035, 21.15], [3.271, 0.942, 17.172], [10.142, 5.114, 14.863], [3.935, 5.736, 16.423], [9.105, 9.526, 21.164], [6.59, 0.7, 19.471], [8.739, 10.047, 15.287], [6.396, 9.835, 17.12], [4.192, 7.794, 19.364], [3.05, 7.265, 16.521], [10.414, 9.73, 14.409], [2.666, 0.774, 12.318], [8.224, 3.713, 17.442], [3.687, 2.961, 13.972], [7.831, 2.001, 16.891], [9.762, 3.963, 16.333]]}, "run_times": ["melt and quench of 2 cells with the learned potential PET-MAD, 64 runs (174 atoms): 2,381 to 6,620 s each on 4 vCPUs (AMD EPYC, Intel Xeon).", "r²SCAN relaxation, 127 runs (174 atoms): 99 to 1,526 s each on 16 vCPUs (AMD EPYC, Intel Xeon).", "HSE06 single point, 4 runs (174 atoms): 614 to 946 s each on 16 vCPUs (AMD EPYC, Intel Xeon)."]}